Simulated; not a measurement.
{"formula": "VSbSe4", "space_group": "C2/m", "property": "electric field gradients and quadrupole couplings", "method": {"name": "r²SCAN+rVV10", "program": "dft", "known_error": "In our tests on 74 crystals, none a known magnet or with a U, 83 quadrupole couplings lay typically 10% from the measured ones, but small ones can be far off, and in four salts with nearly degenerate d orbitals Fe's Mössbauer splittings were mostly 1.6 to 3 times too large."}, "notes": ["The gradients are for atoms at rest. Vzz is the tensor's principal value of largest size. A coupling is the size of eQVzz/h, for the isotope's tabulated quadrupole moment Q (Stone, IAEA, INDC(NDS)-0833, 2021). A site's number counts its element's sites in the structure's order.", "Spin–orbit coupling is left out, which can move the gradients at and beside Sb. In our tests it moved some heavy elements' by next to nothing, and Bi's in Bi₂Se₃ by over half.", "The gradients are those of the magnetic state, whose order, uneven filling of the orbitals or slight distortion can give a site a gradient or an asymmetry that the structure's symmetry forbids. Where it makes a site's atoms differ, the largest is given. An NQR line leaves out the hyperfine field of that order, which would split it.", "The remaining notes are on the crystal's structure and ground state.", "The ground state's two gaps alone don't show whether spin–orbit coupling has inverted the bands.", "r²SCAN+rVV10 can choose the wrong magnetic order, or give one to a crystal that really has none."], "caution": "Some of these results are doubtful; see the notes after them.", "structure": {"cell": {"a": 12.345, "b": 3.654, "c": 6.561, "beta": 98.95}, "sites": [["V", "2a", 0, 0, 0], ["Sb", "2d", 0, 0.5, 0.5], ["Se", "4i", 0.1262, 0, 0.3465], ["Se", "4i", 0.3808, 0, 0.1223]], "relaxed_in": "r²SCAN+rVV10", "starting_structure": "a calculated one from the Alexandria database"}, "values": {"sites": {"V": {"Vzz_1e21_V_per_m2": -7.16, "asymmetry": 0.52, "isotope": "51V", "quadrupole_coupling_size_MHz": 9.01, "highest_NQR_line_MHz": 1.87}, "Sb": {"Vzz_1e21_V_per_m2": 2.19, "asymmetry": 0.96, "Vzz_axis": "at 88° to its shortest bond (to Se)", "isotope": "121Sb", "quadrupole_coupling_size_MHz": 28.7, "highest_NQR_line_MHz": 7.65}, "Se1": {"Vzz_1e21_V_per_m2": -23.6, "asymmetry": 0.11}, "Se2": {"Vzz_1e21_V_per_m2": 20.8, "asymmetry": 0.21}}}, "ground_state": {"method": "r²SCAN+rVV10", "program": "dft", "energy_above_hull_meV_per_atom": 14, "magnetic_order": "antiferromagnetic"}, "notes_on_the_results": {"notes": ["By Löwdin's projections, Sb's p orbital along the axis of Vzz holds 0.84 electrons, and the two across it 0.87 each on average. These counts move charge from anions to cations, so they compare only between sites with like neighbours, and to about 0.03 electron. In our tests an imbalance of under 0.2 electron followed the gradient poorly.", "Where the asymmetry is near 1, Vzz's sign and axis say little.", "The remaining notes are on the crystal's structure and ground state.", "Calculated moments can open a gap as narrow as this crystal's in one that is really a metal, as r²SCAN's do in TaSe₂, though a real gap may also be wider."]}, "run_times": {"this_property": ["r²SCAN+rVV10 single point with electric field gradients (12 atoms, 150 k-points, spin-polarised): 39 s on 16 vCPUs (AMD EPYC).", "r²SCAN+rVV10 single point (12 atoms, 150 k-points, spin-polarised): 40 s on 16 vCPUs (AMD EPYC).", "Together these used 21 vCPU-minutes."]}}